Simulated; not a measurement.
{"formula": "AgMgVO4", "space_group": "Pnma", "property": "point defect", "of": {"defect": "Mg vacancy"}, "method": {"name": "r²SCAN supercell at one k-point, searched from several starting structures in PBEsol, corrected for its size, and set against HSE06's band edges", "program": "VASP 6.6.1, with our DFT code for the band edges and the permittivity, and pydefect 0.10.1 for the correction", "known_error": "This sort of defect wasn't checked systematically, but donors' levels deeper than 0.1 eV were 0.4 eV from measured ones on average, and anion vacancies' 0.6 eV, and localised holes were up to 0.8 eV too deep; formation energies were 0.5 eV off for Schottky and Frenkel pairs, nearly all in halides, and a like calculation of neutral oxygen vacancies was 0.8 eV off."}, "notes": ["Charges from +2 to −2 were calculated, in a supercell of 112 atoms whose images lie 11.6 Å apart. There, at one mean-value k-point, away from Γ, VASP relaxed 34 defect structures with PBEsol, and then, with r²SCAN, the best at each charge that the defect held. A relaxation stops, often at its first step in the second functional, once it is predicted to gain under 4 meV more in the first or 8 meV in the second, and that gain is counted. One that runs out of steps may have up to 50 meV left. The size correction (after Kumagai and Oba) uses a static permittivity of 13 to 30 by axis.", "At a charge of 0 or above, the vacancy's holes can bond the anions around it in many ways. So further starting structures brought those anions together, or moved one towards the empty site. The most promising new structures, if any, were also relaxed in r²SCAN, and count where it finds them clearly lower. A still lower one isn't ruled out.", "In such a compound of V, HSE06's gap may be too wide as well as too narrow, and the levels' depths err with it. The edges' error also passes into the formation energies of charged states, and of those with a shallow or localised carrier.", "The remaining notes are on the crystal's structure and ground state.", "r²SCAN puts Cu's and Ag's filled d levels too high, so such a compound's gap is typically 0.8 to 1.5 eV too narrow, and can close."], "caution": "Some of these results are doubtful; see the notes after them.", "values": {"host_band_gap_eV": 3.82, "stable_charges": [0, -1, -2], "further_charges_may_be_stable": true, "transition_levels": [{"charges": "0/-1", "above_valence_band_eV": null, "below_conduction_band_eV": null}, {"charges": "-1/-2", "above_valence_band_eV": 1.09, "below_conduction_band_eV": 2.73, "kind": "hole localised at the defect"}], "formation_energy_with_fermi_level_at_valence_band_top_eV": {"0": null, "-1": 3.19, "-2": 4.28}, "formation_energy_with_fermi_level_in_mid_gap_eV": 0.46, "growth_for_these_energies": {"chemical_potentials_from_elements_at_0_K_eV": {"Mg": -5.56}, "in_equilibrium_with": ["the phases into which the crystal would decompose, in its place", "elemental Ag", "solid Ag₃VO₄ from the Materials Project", "solid Mg₃V₂O₈ from the Materials Project", "solid Mg₂V₂O₇ from the Materials Project"]}, "unpaired_electrons": {"-1": 1, "-2": 0}, "capture_of_a_carrier": {"charge_before": -1, "captures": "electron", "zero_phonon_line_eV": 2.73, "relaxation_energy_eV": 0.68, "mean_phonon_energy_meV": 63, "huang_rhys_factor": null, "classical_barrier_to_nonradiative_capture_eV": 1.54, "emission_peak_if_radiative_eV": 2.05, "emission_width_at_300_K_eV": 0.53}}, "structure": {"cell": {"a": 9.408, "b": 6.705, "c": 5.315}, "sites": [["Ag", "4c", 0.1507, 0.25, 0.4973], ["Mg", "4a", 0, 0, 0], ["V", "4c", 0.3218, 0.25, 0.023], ["O", "4c", 0.1348, 0.25, 0.0584], ["O", "4c", 0.3841, 0.25, 0.7141], ["O", "8d", 0.1144, 0.5516, 0.6833]], "relaxed_in": "r²SCAN", "starting_structure": "a calculated one from the Materials Project"}, "ground_state": {"method": "r²SCAN", "program": "our DFT code", "energy_above_hull_meV_per_atom": 11, "magnetic_order": "none"}, "notes_on_the_results": {"notes": ["Aligned by the mean electrostatic potential, HSE06's valence-band top lies 0.80 eV below r²SCAN's, and its conduction-band bottom 0.44 eV above r²SCAN's, whose gap is 2.58 eV with the supercell's settings. Unless it is said below, a deep level stays put while those edges move, so its depth changes by that edge's shift.", "The level (0/−1) isn't given: a further hole may well be held like the one before it, but this method can't show how deeply. At the level (−1/−2) the hole is localised on a single Ag (one with 4 O neighbours). Its energy is taken from the orbital that it empties, in the distorted cell with that orbital filled, since r²SCAN would spread it out, and moves with the valence-band top from r²SCAN to HSE06. It isn't known whether the defect can turn positive. It isn't clear whether one of its orbitals shifts with a band edge from r²SCAN to HSE06, which leaves its deepest level unsettled.", "At a charge of −2, its 6 nearest O (at first 2.03 to 2.30 Å away) move about 0.3 Å outwards. At a charge of −1 the defect has the localised hole. 56% of its orbital is on one Ag. The Ag's 4 bonds to O, of 2.17 to 2.54 Å, change by between −0.14 and +0.22 Å. The Ag moves 0.32 Å relative to those neighbours.", "By these energies the crystal can't form from O₂ at 1000 K and 1 bar (−1.10 eV for O), so, of the growths that its competing phases allow, the one that needs the least of that gas is taken, whether or not it is the best. These energies put the crystal 11 meV per atom above its competing phases of other formulas, which is within the functional's error, so it is taken as level with them, which narrows the chemical potentials' range or fixes them.", "At a charge of −1 the defect can capture an electron from the conduction-band bottom, which frees 2.73 eV. The atoms then move, by 4.0 amu^½ Å in mass-weighted distance, and give 0.68 eV to phonons, so the emission peaks at 2.05 eV. Of that relaxation, 0.26 eV is the correction for the cell's size, mostly for the ions' polarisation beyond it. The motion and its forces are only those within the cell. By the forces that set off that motion, the phonons' mean energy is 63 meV, and so the Huang–Rhys factor is 11. That makes the band 0.49 eV wide at half its height in the cold, and 0.53 eV at 300 K. The two states' parabolas cross 1.5 eV up, which is the classical barrier to capture without light. Any error in HSE06's gap passes into these energies. Stiff modes rule the phonons' mean energy, and far softer ones the atoms' motion, so that Huang–Rhys factor can't be trusted. The electron is taken from its band's edge, though by this method it first traps itself in this crystal, by 0.63 eV, which would lower the zero-phonon line by as much. In our tests in GaN, this method's emission peaks were 0.15 to 0.9 eV too low.", "These further numbers aren't settled. States at a charge of +2 and 0 aren't counted, since this method can't put a further, loosely held hole on the same footing as the trapped first one. If they are counted, then by r²SCAN's own states, at +2, 0, −1 and −2, without the trapped one, (+2/0) lies 0.15 eV above the valence-band top, (0/−2) lies 0.66 eV above the valence-band top and the metastable (0/−1) lies 0.95 eV above the valence-band top. A carrier in a wide orbital is counted from its band edge there, and moves with it from r²SCAN to HSE06. The energy of so spread a hole depends on the cell. At its one k-point, the perfect crystal's highest filled level lies 0.05 eV below the valence-band top.", "With the Fermi level at the valence-band top, Ag on Mg's site and a distant vacancy of Ag together cost 2.0 eV less, so there this vacancy may turn into such a pair. With the Fermi level at the valence-band top, V on Mg's site and a distant vacancy of V together cost 1.8 eV less, so there this vacancy may turn into such a pair. By this method a hole also traps itself in the perfect crystal, by 0.46 eV, so no more than the rest of its depth binds it to the defect.", "These numbers aren't settled, and are only for information. With the Fermi level at the valence-band top, the formation energy came out at 3.05 eV or less at a charge of 0. A bound isn't a run's energy, but that of the next charge with a weakly bound carrier added.", "With the Fermi level less than 1.68 eV below the conduction-band bottom its energy is below zero, so it would form until it had pushed the Fermi level back."]}, "run_times": {"this_property": ["Our DFT code, r²SCAN single point (28 atoms, 36 k-points): 16 s on 4 vCPUs (AMD EPYC).", "Our DFT code, HSE06 single point with band energies (28 atoms, 32 k-points, bands at 3 k-points): 2.3 min on 16 vCPUs (AMD EPYC).", "Our DFT code, r²SCAN single point with band energies (28 atoms, 64 k-points, bands at 4 k-points): 22 s on 4 vCPUs (AMD EPYC).", "Our DFT code, r²SCAN DFPT Γ-point phonons, permittivity and Born charges with their ground state (28 atoms, 48 k-points, further k-points of its own for the field's response): 2.2 min on 16 vCPUs (AMD EPYC).", "pydefect, finite-size charge corrections, 29 runs: 2 to 6 s each on 4 vCPUs, summing to 88 s.", "Its runs, timed or not, include those on the perfect crystal, and any on an element, but not those behind its hull of competing phases."]}}